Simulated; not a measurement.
{"formula": "RbCu2AuS2", "space_group": "C2/m", "property": "spin–orbit splittings at the band edges", "method": {"name": "r²SCAN with spin–orbit coupling", "program": "dft", "known_error": "In our tests on 11 semiconductors with no atom heavier than tellurium, r²SCAN's split-off energies were typically 5% under the measured ones (in Carrier and Wei, arXiv:cond-mat/0403409), while its gaps are usually too narrow, and its spin splittings have had only one test against measurement (Sakano et al., arXiv:1205.3005)."}, "notes": ["The bands, and so the gap, were made self-consistent with spin–orbit coupling, with no atom moved.", "The crystal has an inversion, which with time reversal keeps every level twofold, so no band's spins are split.", "Coordinates of k are in the reciprocal axes of the conventional cell.", "The remaining notes are on the crystal's structure and ground state.", "r²SCAN+rVV10 puts Cu's and Ag's filled d levels too high, so such a compound's gap is typically 0.6 to 1.1 eV too narrow, and can close."], "values": {"r²SCAN_gap_without_the_coupling_eV": 1.43, "r²SCAN_gap_with_the_coupling_eV": 1.36, "valence_top_at": "zone-boundary point k = (0, 0, 0.5)", "conduction_bottom_at": "Γ", "valence_spin_splitting_meV": 0, "valence_spin_splitting_coefficient_α_eV_Å": 0, "conduction_spin_splitting_meV": 0, "conduction_spin_splitting_coefficient_α_eV_Å": 0}, "structure": {"cell": {"a": 9.725, "b": 5.238, "c": 5.763, "beta": 90.92}, "sites": [["Rb", "2a", 0, 0, 0], ["Cu", "4f", 0.25, 0.25, 0.5], ["Au", "2d", 0, 0.5, 0.5], ["S", "4i", 0.3228, 0, 0.7738]], "relaxed_in": "r²SCAN+rVV10", "starting_structure": "a guess, made by putting other elements into another crystal's structure, and relaxing or resizing it with learned potentials"}, "ground_state": {"method": "r²SCAN+rVV10", "program": "dft", "energy_above_hull_meV_per_atom": 39, "magnetic_order": "none"}, "notes_on_the_results": {"notes": ["Without the coupling, neither edge is a threefold level that lies clear of the other bands, so no split-off energy is given."]}, "run_times": {"this_property": ["r²SCAN single point, 2 runs (6 atoms): 7 s (60 k-points) and 14 s (288 k-points) on 4 vCPUs (Intel Xeon).", "r²SCAN single point with band energies, 2 runs (6 atoms, 60 k-points): 16 s (bands at 114 k-points) and 16 s (bands at 10 k-points) on 4 vCPUs (Intel Xeon).", "r²SCAN+SOC single point with band energies (6 atoms, 60 k-points, with a search for the band edges over many further k-points): 5 s on 16 vCPUs (AMD EPYC).", "Together these used 4.9 vCPU-minutes."]}}